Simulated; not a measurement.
{"formula": "Cu3Sn", "space_group": "Pmmn", "property": "thermal expansion", "method": {"name": "the quasi-harmonic approximation to first order (Grüneisen's relation), by finite displacements in r²SCAN", "program": "The DFT code for the forces and stresses, with our own scripts for the phonons and their sums", "known_error": "In our test of r²SCAN on 24 metals, mostly elements, the mean coefficient near 300 K was typically 10% from the measured one, and nine in ten were within 27%, while along an axis r²SCAN and PBEsol differed by up to 7 × 10⁻⁶/K in seven metals, and by 17 in a layered one."}, "notes": ["The phonons are frozen waves at 9 special wavevectors, in supercells of up to 32 atoms, with the crystal pulled and pushed by up to 0.8%.", "The modes and the stiffness are kept as at 0 K, so above 300 K a real crystal's coefficient usually rises further than these do.", "The full quasi-harmonic approximation, which lets the crystal soften as it swells, is no surer than the first order. Here the full approximation takes each frequency as a straight line in the strain. In our test on seven cubic crystals, a fifth to a third of its rise over the first-order value came from that simplification.", "The listed modes are at the volume of 0 K, and their Grüneisen parameters are for pressure from all sides. A single mode's is less sure than a group's, above all at a low frequency.", "In a metal the axes are much less sure than their mean.", "Left out are defects, melting and other changes of phase, and any anharmonicity beyond the modes' shift with strain.", "In our test the first-order coefficient in plain r²SCAN was 15% too low for Ti, and 11% for Cu.", "A mean coefficient is over the directions, and at one temperature unless a range is named. The bulk moduli are Reuss's bound. Those at 0 and 300 K are the static lattice's at those temperatures' volumes, so they have only the softening that comes from swelling. The modes are grouped by frequency, and their Grüneisen parameters are weighted by heat capacity. Those, the thermal pressures and any compliances are at the volume of 0 K with zero-point motion, and the mean coefficient is the thermal pressure over three times the modulus there.", "Wavevectors q are in the reciprocal axes of the conventional cell.", "The values leave out spin–orbit coupling.", "The remaining notes are on the crystal's structure and ground state.", "r²SCAN puts grey tin, the reference for Sn, about 0.1 eV per atom too far below white tin, the metal (against the real difference in Mehl et al., arXiv:2010.07168). So a metal's formation energy can be about 0.1 eV too high for each Sn atom, as our fit to measured intermetallics also finds, with a wide scatter. That changes its energy above the hull only where elemental Sn is a competing phase."], "caution": "Some of these results are doubtful; see the notes after them.", "values": {"mean_linear_expansion_at_300_K_1e-6_per_K": 19.2, "expansion_by_axis_at_300_K_1e-6_per_K": {"a": 15.7, "b": 25, "c": 17.0}, "thermal_pressure_by_axis_at_300_K_MPa_per_K": {"a": 7.2, "b": 7.4, "c": 6.4}, "compliances_at_0_K_per_TPa": {"S11": 8.26, "S22": 8.63, "S33": 11.5, "S12": -2.25, "S13": -4.28, "S23": -3.5}, "mean_linear_expansion_by_temperature_1e-6_per_K": {"100 K": 14.9, "200 K": 18.4, "300 K": 19.2, "400 K": 19.5, "500 K": 19.7, "700 K": 19.8, "1000 K": null, "1300 K": null}, "mean_linear_expansion_from_300_to_1000_K_1e-6_per_K": null, "fully_quasi_harmonic_expansion_at_300_K_1e-6_per_K": 22, "mean_gruneisen_parameter_at_300_K": 2.42, "mean_frequency_by_third_of_the_modes_cm-1": {"lowest": 82, "middle": 129, "highest": 181}, "gruneisen_parameter_by_third_of_the_modes": {"lowest": 2.6, "middle": 2.4, "highest": 2.3}, "part_of_mean_expansion_by_third_of_the_modes_1e-6_per_K": {"lowest": 7.1, "middle": 6.2, "highest": 5.9}, "thermal_pressure_at_300_K_MPa_per_K": 6.9, "zero_point_swelling_percent_of_volume": 0.54, "volume_at_300_K_Å3_per_atom": 14.29, "density_at_300_K_g_per_cm3": 8.99, "static_bulk_modulus_GPa": 123, "bulk_modulus_at_0_K_GPa": 120, "bulk_modulus_at_300_K_GPa": 112, "heat_capacity_at_constant_pressure_at_300_K_J_per_K_mol_atoms": 25.3, "specific_heat_at_300_K_J_per_g_K": 0.327, "electrons_part_of_heat_capacity_J_per_K_mol_atoms": 0.2, "calculated_wavevectors": [{"at": "q = (0, 1/4, 0)", "percent_of_zone": 6.2, "modes_as_cm-1_and_gruneisen_parameter": [[29, 2.3], [37, 1.3], [63, 2.6], [78, 2.9], [87, 1.6], [97, 3.1], [101, 2.7], [105, 2.6], [114, 2.4], [118, 2.0], [119, 2.7], [131, 2.9], [132, 2.1], [140, 2.4], [145, 2.2], [148, 2.3], [156, 2.4], [159, 2.1], [171, 2.23], [173, 2.56], [177, 2.25], [186, 2.14], [188, 2.47], [212, 2.2]]}, {"at": "q = (0, 1/4, 1/4)", "percent_of_zone": 12.5, "modes_as_cm-1_and_gruneisen_parameter": [[37, 3.3], [52, 1.6], [71, 3.4], [79, 2.3], [90, 1.5], [91, 3.7], [99, 2.3], [104, 2.5], [109, 2.8], [118, 2.1], [120, 2.2], [127, 2.7], [132, 2.7], [142, 2.1], [148, 2.4], [153, 2.3], [160, 2.3], [170, 2.38], [172, 2.33], [172, 2.13], [179, 2.44], [182, 2.17], [188, 2.41], [207, 2.18]]}, {"at": "q = (0, 1/4, 1/2)", "percent_of_zone": 6.2, "modes_as_cm-1_and_gruneisen_parameter": [[55, 3.7], [63, 3.5], [74, 1.3], [75, 2.4], [83, 1.9], [87, 3.2], [105, 1.9], [110, 2.4], [111, 2.9], [120, 2.5], [123, 2.8], [129, 2.7], [138, 2.2], [141, 2.4], [152, 2.4], [159, 2.2], [163, 2.4], [166, 2.2], [172, 2.43], [174, 2.53], [175, 2.05], [189, 2.35], [192, 2.49], [197, 2.06]]}, {"at": "q = (1/4, 1/4, 0)", "percent_of_zone": 12.5, "modes_as_cm-1_and_gruneisen_parameter": [[47, 2.9], [50, 1.8], [72, 2.9], [80, 2.4], [93, 2.9], [97, 2.2], [103, 2.2], [106, 2.2], [111, 2.4], [114, 2.3], [117, 2.4], [128, 2.7], [130, 2.2], [131, 2.3], [140, 2.3], [151, 2.2], [155, 2.5], [160, 2.4], [168, 2.5], [177, 2.5], [187, 2.27], [192, 2.2], [199, 2.28], [199, 2.16]]}, {"at": "q = (1/4, 1/4, 1/4)", "percent_of_zone": 25.0, "modes_as_cm-1_and_gruneisen_parameter": [[50, 3.3], [57, 2.7], [71, 2.8], [82, 2.6], [94, 2.6], [99, 2.4], [101, 2.6], [107, 2.6], [114, 2.3], [119, 2.5], [121, 2.3], [125, 2.4], [128, 2.1], [134, 2.2], [140, 2.4], [148, 2.2], [151, 2.4], [162, 2.5], [176, 2.48], [178, 2.45], [187, 2.29], [192, 2.32], [198, 2.12], [200, 2.22]]}, {"at": "q = (1/4, 1/4, 1/2)", "percent_of_zone": 12.5, "modes_as_cm-1_and_gruneisen_parameter": [[62, 3.7], [68, 2.8], [72, 2.9], [77, 2.6], [87, 1.9], [95, 2.6], [103, 2.6], [110, 2.5], [114, 2.3], [115, 2.5], [125, 2.6], [128, 2.1], [132, 2.3], [138, 2.5], [142, 2.2], [150, 2.3], [153, 2.3], [158, 2.2], [173, 2.43], [181, 2.46], [187, 2.25], [189, 2.32], [195, 2.09], [203, 2.26]]}, {"at": "q = (1/2, 1/4, 0)", "percent_of_zone": 6.2, "modes_as_cm-1_and_gruneisen_parameter": [[62, 3.5], [62, 3.5], [77, 1.8], [77, 1.8], [87, 2.0], [87, 2.0], [106, 2.3], [106, 2.3], [116, 2.6], [116, 2.6], [125, 2.2], [125, 2.2], [131, 2.4], [131, 2.4], [149, 2.5], [149, 2.5], [162, 2.1], [162, 2.1], [171, 2.51], [171, 2.51], [192, 2.23], [192, 2.23], [201, 2.24], [201, 2.24]]}, {"at": "q = (1/2, 1/4, 1/4)", "percent_of_zone": 12.5, "modes_as_cm-1_and_gruneisen_parameter": [[59, 4.0], [59, 4.0], [84, 2.0], [84, 2.0], [91, 2.4], [91, 2.4], [103, 2.7], [103, 2.7], [115, 2.2], [115, 2.2], [123, 2.3], [123, 2.3], [130, 2.3], [130, 2.3], [141, 2.3], [141, 2.3], [165, 2.2], [165, 2.2], [176, 2.5], [176, 2.5], [193, 2.28], [193, 2.28], [201, 2.18], [201, 2.18]]}, {"at": "q = (1/2, 1/4, 1/2)", "percent_of_zone": 6.2, "modes_as_cm-1_and_gruneisen_parameter": [[63, 4.0], [63, 4.0], [88, 2.6], [88, 2.6], [93, 2.9], [93, 2.9], [100, 1.9], [100, 1.9], [113, 2.2], [113, 2.2], [120, 2.6], [120, 2.6], [129, 2.1], [129, 2.1], [130, 2.3], [130, 2.3], [170, 2.5], [170, 2.5], [182, 2.15], [182, 2.15], [187, 2.34], [187, 2.34], [203, 2.24], [203, 2.24]]}]}, "measured": ["Measured: bulk modulus 113.8 GPa (ultrasonic pulse-echo).", "Measured: density 8.9 g/cm³ (orthorhombic Cu3Ti type).", "Measured: heat capacity 101 J/(mol K) (orthorhombic Cu3Ti type).", "Measured: heat capacity 101 J/(mol K), or 25.2 J/(K·mol of atoms) (orthorhombic Cu3Ti type).", "Measured: linear thermal expansion coefficient 19 10⁻⁶/K (polycrystal, 293 K, push-rod dilatometry from -50 to 200 C).", "Measured: linear thermal expansion coefficient 19 10⁻⁶/K (orthorhombic Cu3Ti type).", "Measured: volume 14.05 Å³/atom (diffraction)."], "structure": {"origin_choice": 2, "cell": {"a": 4.288, "b": 5.46, "c": 4.792}, "sites": [["Cu", "2a", 0.25, 0.25, 0.201], ["Cu", "4e", 0.25, 0.503, 0.6553], ["Sn", "2b", 0.25, 0.75, 0.1578]], "relaxed_in": "r²SCAN", "starting_structure": "a calculated one from the Materials Project"}, "ground_state": {"method": "r²SCAN", "program": "dft", "energy_above_hull_meV_per_atom": 32, "magnetic_order": "none"}, "notes_on_the_results": {"notes": ["As a check, a set that samples the zone more coarsely (4 special wavevectors, in supercells of up to 32 atoms) gives a mean coefficient of 19.2 × 10⁻⁶/K and a mean Grüneisen parameter of 2.42. Along an axis the two sets' coefficients differ by up to 0.3 × 10⁻⁶/K. Both sets were chosen by the learned potentials PET-MAD and PET-OMat, which give 34.4 and 24.2 × 10⁻⁶/K for the mean coefficient, on structures that the potentials relaxed and DFT didn't.", "By 1000 K its length along an axis has changed by over 1.7%, beyond which this first-order theory isn't trusted. At face value, and if the crystal stays solid, its mean coefficients in 10⁻⁶/K are 19.9 at 1000 K, 20.0 at 1300 K and an average of 19.8 from 300 to 1000 K, none of which is counted as a result.", "In the coarser set of wavevectors, the Grüneisen parameters of the groups of modes differ by up to 0.01, and their mean frequencies by up to 1%.", "No mode at these wavevectors has a negative Grüneisen parameter.", "In DFT the crystal has no imaginary mode at the wavevectors that were calculated for these numbers, near the volume that zero-point motion gives it. The electrons are smeared by 0.25 eV, which can hide an instability that comes from states near the Fermi level. The crystal is stable throughout the zone in the learned potentials PET-MAD and PET-OMat, on structures that the potentials relaxed and DFT didn't. But in the learned potential PET-OMAD, which relaxes the structure in place of DFT, the crystal has an imaginary mode of 12i cm⁻¹ at rest or under a slight strain. None of the distortions that DFT tried, frozen in with nothing relaxed, lowers its energy noticeably. If it has a very soft mode after all, so few wavevectors miss what that adds.", "A separate calculation of its harmonic spectrum, by frozen waves, found no imaginary mode at its own wavevectors.", "The remaining notes are on the crystal's structure and ground state.", "Another structure of this formula, one from the Materials Project in space group P6_3/mmc, lies 5 meV per atom below the crystal."]}, "run_times": {"this_property": ["The learned potential PET-OMAD, relaxation, and quasi-harmonic phonons in supercells (8-atom unit cell): 60 s on 4 vCPUs (Intel Xeon).", "The learned potential PET-MAD, relaxation, and quasi-harmonic phonons in supercells (8-atom unit cell): 95 s on 4 vCPUs (Intel Xeon).", "The learned potential PET-OMat, relaxation, and quasi-harmonic phonons in supercells (8-atom unit cell): 70 s on 4 vCPUs (Intel Xeon).", "The learned potential PET-MAD, search for soft phonons and shears in small supercells, with nothing relaxed (8-atom unit cell, 15 irreducible q-points): 37 s on 4 vCPUs (Intel Xeon).", "The learned potential PET-OMat, search for soft phonons and shears in small supercells, with nothing relaxed (8-atom unit cell, 15 irreducible q-points): 27 s on 4 vCPUs (Intel Xeon).", "r²SCAN single point, 412 runs: from 8 s (8 atoms, 784 k-points) to 2.6 min (32 atoms, 72 k-points, 534 eV cutoff) on 16 vCPUs, summing to 9.5 h.", "r²SCAN single point, 24 runs (8 atoms, 784 k-points): from 23 s to 43 s (538 eV cutoff) on 4 vCPUs (AMD EPYC), summing to 13 min.", "Together these used 153 vCPU-hours."]}}